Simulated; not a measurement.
{"formula": "Na3ScF6", "space_group": "P2_1/c", "property": "electric field gradients and quadrupole couplings", "method": {"name": "r²SCAN", "program": "dft", "known_error": "In our tests on 74 crystals, 83 quadrupole couplings of various elements lay typically 10% from the measured ones, and within 25% four times in five, though small ones can be far off."}, "notes": ["The gradients are for atoms at rest. Vzz is the tensor's principal value of largest size. A coupling is the size of eQVzz/h, for the isotope's tabulated quadrupole moment Q (Stone, IAEA, INDC(NDS)-0833, 2021). A site's number counts its element's sites in the structure's order.", "The remaining notes are on the crystal's structure and ground state.", "The gap of a halide in r²SCAN is typically 25 to 35% too narrow, by our tests."], "caution": "Some of these results are doubtful; see the notes after them.", "structure": {"cell": {"a": 5.536, "b": 5.792, "c": 9.666, "beta": 123.73}, "sites": [["Na", "2a", 0, 0, 0], ["Na", "4e", 0.221, 0.0596, 0.7399], ["Sc", "2d", 0.5, 0, 0.5], ["F", "4e", 0.1474, 0.1792, 0.4455], ["F", "4e", 0.2483, 0.7137, 0.4198], ["F", "4e", 0.3966, 0.0682, 0.2681]], "relaxed_in": "r²SCAN", "starting_structure": "a measured one from the Crystallography Open Database"}, "values": {"sites": {"Na1": {"Vzz_1e21_V_per_m2": -0.68, "asymmetry": 0.67, "Vzz_axis": "at 13° to its shortest bond (to F)", "isotope": "23Na", "quadrupole_coupling_size_MHz": 1.72, "highest_NQR_line_MHz": 0.923}, "Na2": {"Vzz_1e21_V_per_m2": -0.85, "asymmetry": 0.73, "Vzz_axis": "towards a neighbouring F", "isotope": "23Na", "quadrupole_coupling_size_MHz": 2.13, "highest_NQR_line_MHz": 1.15}, "Sc": {"Vzz_1e21_V_per_m2": 0.91, "asymmetry": 0.88, "isotope": "45Sc", "quadrupole_coupling_size_MHz": 4.83, "highest_NQR_line_MHz": 0.949}, "F1": {"Vzz_1e21_V_per_m2": 1.77, "asymmetry": 0.51}, "F2": {"Vzz_1e21_V_per_m2": 2.22, "asymmetry": 0.43}, "F3": {"Vzz_1e21_V_per_m2": 1.91, "asymmetry": 0.59}}}, "ground_state": {"method": "r²SCAN", "program": "dft", "energy_above_hull_meV_per_atom": 0, "magnetic_order": "none"}, "notes_on_the_results": {"notes": ["Where the asymmetry is near 1, Vzz's sign and axis say little."]}, "run_times": {"this_property": ["r²SCAN single point with electric field gradients (20 atoms, 150 k-points): 7 s on 16 vCPUs (AMD EPYC)."]}}